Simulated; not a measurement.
{"formula": "TiPd2In2", "space_group": "Pmmn", "property": "Bader charges", "method": {"name": "r²SCAN, with Bader's analysis of the density", "program": "our DFT code", "known_error": "In our tests on over 100 crystals, our DFT code's and VASP's mean charges of an element differed by 0.01 e in the median, and by about 0.3 e at most, in perchlorates, where our DFT code's match a calculation with all the electrons."}, "notes": ["Sites are numbered by element in the order of the structure's list, and are given only where an element's atoms differ by 0.05 e or more.", "A Bader charge is not an oxidation state: in a salt it's usually smaller, and in an alloy it also counts how the atoms share the space.", "Our own script averages the atoms' charges, and gives any maximum of the density on a bond between two like atoms of a non-metal or metalloid to those atoms.", "Electrons between the atoms, as in an electride, count as an atom's unless the density has a maximum there."], "structure": {"origin_choice": 2, "cell": {"a": 4.463, "b": 4.544, "c": 9.395}, "sites": [["Ti", "2a", 0.25, 0.25, 0.1689], ["Pd", "2b", 0.25, 0.75, 0.0029], ["Pd", "2b", 0.25, 0.75, 0.6773], ["In", "2a", 0.25, 0.25, 0.4978], ["In", "2a", 0.25, 0.25, 0.8274]], "relaxed_in": "r²SCAN", "starting_structure": "a calculated one from the Alexandria database"}, "values": {"mean_charges_e": {"Ti": 1.46, "Pd": -1.08, "In": 0.35}, "charges_of_unlike_sites_e": {"Pd1": -1.03, "Pd2": -1.14}, "mean_basin_volumes_Å3": {"Ti": 11.5, "Pd": 21.3, "In": 20.6}}, "ground_state": {"method": "r²SCAN", "program": "our DFT code", "energy_above_hull_meV_per_atom": 43, "magnetic_order": "none"}, "run_times": {"this_property": ["Our DFT code, r²SCAN single point with Bader charges (10 atoms, 486 k-points): 46 s on 4 vCPUs (AMD EPYC)."]}}